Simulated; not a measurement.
{"formula": "Rb3As2", "space_group": "C2/c", "property": "orbital make-up of the electronic states", "method": {"name": "r²SCAN+rVV10, with Löwdin's projections of the states", "program": "our DFT code", "known_error": "In our tests on 61 crystals, our DFT code and VASP agreed within 0.05 eV on a centre and 1 point on a share nine times in ten, but another choice of orbitals often changes a share by 10 to 60% of itself, and typically moves a centre by 0.1 eV, or by 0.3 for an early metal's d and 0.7 for a metal's p."}, "notes": ["Our DFT code projects the states on free atoms' orbitals, made orthogonal by Löwdin's method, and our own script averages over energy, so counts and shares are approximate.", "A shell's centre is the mean energy of the middle 80% of its filled states, over all its element's atoms, and its marks are the means around their 10% and 90% points. Its count includes its share of the bonds, so a formally empty shell has one too.", "Energies are from the Fermi level, and states are counted down to −17 eV. A shell may have gaps between its marks, so its centre is a mean and needn't be a level. Weight in a distant band can pull a mark far out, and the centre too.", "Densities of states are of both spins, and are converged to about 5%, except beside narrow peaks and in dips. Those at the Fermi level are averaged over about 0.1 eV, so beside a steep edge they take in its tail.", "The empty d shell of Rb isn't projected on, though those of Ca, Sr and Ba are. So the other atoms' figures take in part of that weight, and can read up to about a fifth higher than they would beside one of those three.", "The rest of the states lies in shells that aren't named, such as most elements' outer s, or in no orbital, as between the atoms. Most metals' empty p shells aren't projected on, so their neighbours' counts and shares take in part of that weight.", "These states are calculated without spin–orbit coupling, which would split Rb 4p."], "caution": "The crystal's structure or ground state is in some doubt; see the notes after the results.", "structure": {"cell": {"a": 8.995, "b": 9.05, "c": 9.068, "beta": 103.93}, "sites": [["Rb", "4e", 0, 0.1674, 0.25], ["Rb", "8f", 0.2162, 0.4565, 0.9861], ["As", "8f", 0.0865, 0.2198, 0.6677]], "relaxed_in": "r²SCAN+rVV10", "starting_structure": "a calculated one, made by putting other elements into a structure from the Materials Project or the Crystallography Open Database and relaxing it with the learned potential PET-OMat"}, "values": {"filled_shells": {"Rb 4p": {"electrons_per_atom": 6.0, "centre_eV": -12.48, "lower_mark_eV": -12.9, "upper_mark_eV": -12.1}, "As 4s": {"electrons_per_atom": 1.7, "centre_eV": -9.96, "lower_mark_eV": -12.3, "upper_mark_eV": -8.0}, "As 4p": {"electrons_per_atom": 4.2, "centre_eV": -1.89, "lower_mark_eV": -4.3, "upper_mark_eV": -0.3}}, "states_at_the_fermi_level_per_eV_per_atom": 0.68, "mean_states_per_eV_per_atom_in_ranges_from_the_fermi_level": {"−1.5 to 0 eV": 0.4, "−0.3 to 0 eV": 0.58, "0 to 0.3 eV": 0.58, "0 to 1.5 eV": 0.17}, "shares_at_the_fermi_level_percent": {"As 4p": 86, "the rest": 14}, "states_at_the_fermi_level_per_eV_per_atom_of_its_element": {"As 4s": 0.005, "As 4p": 1.46}}, "ground_state": {"method": "r²SCAN+rVV10", "program": "our DFT code", "energy_above_hull_meV_per_atom": 19, "magnetic_order": "ferromagnetic", "kind_of_order_is_decided_in_this_method": false}, "notes_on_the_results": {"notes": ["Within 1.5 eV of the Fermi level the density of states, per eV and atom and averaged over about 0.1 eV, is highest (0.83) at −0.40 eV. It stays above half of that from −0.83 to +0.23 eV. Unaveraged, it is under 0.002, as in a gap or a very light band, from about −1.68 to −0.93 eV.", "The remaining notes are on the crystal's structure and ground state.", "The magnetic order is undecided, since a rougher run with opposed spins, which are slight within the atomic spheres, ended near or below parallel spins and wasn't followed up. DFT often gives a metal weak moments that the real one lacks, so this one's may not be real."]}, "run_times": {"this_property": ["Our DFT code, r²SCAN+rVV10 single point with density of states (10 atoms, 144 k-points, 968-point k-mesh for the density of states, spin-polarised): 3.8 min on 16 vCPUs (Intel Xeon)."]}}